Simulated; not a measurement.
{"formula": "CrSb2", "space_group": "Pnnm", "property": "sound speeds, the Debye temperature, and rough estimates of the thermal conductivity", "method": {"name": "Christoffel's equation for sound, starting from the crystal as relaxed in r²SCAN+D3", "program": "dft", "run_in": "r²SCAN+D3", "by_quantity": ["Debye temperature, longitudinal speed of sound, transverse speed of sound: r²SCAN+D3, from the elastic constants"], "in_general": "The elastic constants, from strained cells in the ground state's own method, give the speeds and the Debye temperature. Cahill's model gives the conductivity of a glass, and Slack's formula a rough one for the crystal, with no scattering calculated and the anharmonicity guessed from Poisson's ratio. In our test on 51 measured crystals, with r²SCAN's elastic constants, Slack's was typically off by a factor of 2.6, either way. The ground state's own program gives the stresses. Our own scripts fit the elastic constants to them, and apply the published formulas."}, "caution": "Some of these results are doubtful; see the notes after them.", "structure": {"cell": {"a": 6.037, "b": 6.893, "c": 3.289}, "sites": [["Cr", "2a", 0, 0, 0], ["Sb", "4g", 0.1773, 0.3643, 0]], "relaxed_in": "r²SCAN+D3", "starting_structure": "a measured one from the Crystallography Open Database"}, "values": {"longitudinal_sound_speed_of_a_polycrystal_in_km/s": 4.4, "shear_sound_speed_of_a_polycrystal_in_km/s": 2.62, "Debye_mean_of_the_sound_speeds_in_km/s": 2.88, "highest_sound_speed_in_any_direction_in_km/s": 4.76, "lowest_sound_speed_in_any_direction_in_km/s": 2.09, "acoustic_impedance_of_a_polycrystal_in_MRayl": 31.5, "Debye_temperature_from_the_elastic_constants_in_K": 302, "least_lattice_thermal_conductivity_at_300_K_by_Cahill's_model_in_W/(m_K)": 0.63, "lattice_thermal_conductivity_at_300_K_by_Slack's_formula_in_W/(m_K)": null}, "notes_on_the_results": {"notes": ["Sound, from the elastic constants by the DFT code's r²SCAN+D3: in a polycrystal 4.40 km/s lengthwise and 2.62 in shear, from a bulk modulus of 73.0 GPa, a shear modulus of 49.2 GPa and a density of 7.17 g/cm³. Its acoustic impedance is 31.5 MRayl.", "The three waves' speeds in km/s are 4.35, 3.08 and 2.81 along a; 4.66, 3.08 and 2.09 along b; 4.24, 2.81 and 2.09 along c. Over all directions they range from 2.09 to 4.76.", "Debye temperature: 302 K, from a mean speed of 2.88 km/s, which is over the single crystal's directions and weights the slowest waves most.", "Cahill's model gives 0.63 W/(m K) at 300 K for the conductivity that its lattice would have as a glass, which is roughly the least that it could have.", "In r²SCAN+D3 it is a metal, whose electrons carry and scatter heat, so Slack's estimate is left out."], "on_the_method": {"caveats": ["D3's coefficients change steeply with this crystal's size, which may have given it a false cell, energy, modulus or magnetic order."]}}, "run_times": {"this_calculation": ["r²SCAN+D3 relaxation in a fixed cell for the elastic constants, 9 runs (12 atoms, 504 k-points, spin-polarised): from 73 s (3 steps) to 9.1 min (5 steps) on 16 vCPUs, summing to 31 min."]}}